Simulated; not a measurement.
{"formula": "La4Sn2O", "space_group": "I4/mmm", "property": "phonon spectrum", "method": {"name": "harmonic phonons by finite displacements in r²SCAN", "program": "Our DFT code for the forces and phonopy 4.13 for the interpolation, with our own scripts for the force constants and sums", "known_error": "In our tests of r²SCAN, 11 of 136 crystals with a measured structure had an imaginary mode, and in 7 crystals whose lowest mode was at 20i to 73i cm⁻¹, VASP's lay within 9 cm⁻¹ of it."}, "notes": ["The force constants are from frozen waves at 10 distinct wavevectors, on a superlattice that is at least 13 Å across. The softest waves were calculated again with more k-points.", "The electrons are smeared by 0.15 eV, which weakens any anomaly that comes from the Fermi surface.", "The zone's boundary is listed only where a wave doubles the cell.", "The k-points can move a metal's low modes far: in our tests a denser mesh raised one by half in one metal, and made a large imaginary one real in another.", "The spectrum is that of this magnetic state, and weak moments that the real metal lacks could hide an instability.", "The dispersion's lines are in the reciprocal axes of the conventional cell, and run from Γ up to the wave that doubles the primitive cell. A point with * is interpolated, which is least sure for the lowest branches, and can make a real mode imaginary. A mode with * that lies below the lowest calculated one may be the interpolation's own error.", "A negative frequency is an imaginary one.", "Wavevectors q are in the reciprocal axes of the conventional cell.", "The values leave out spin–orbit coupling.", "The remaining notes are on the crystal's structure and ground state.", "r²SCAN can give a metal moments that are too large, or that the real one lacks, and can choose the wrong order."], "caution": "Some of these results are doubtful; see the notes after them.", "values": {"has_imaginary_modes": true, "most_imaginary_frequency_cm-1": -49, "most_imaginary_at": "q = (1/2, 0, 0)", "highest_frequency_cm-1": 420, "optical_frequencies_at_gamma_cm-1": [27, 58, 58, 72, 72, 75, 79, 94, 94, 99, 99, 120, 122, 131, 131, 152, 353, 353], "frequencies_at_zone_boundary_cm-1": {"q = (1/2, 0, 1/2)": [-49, 40, 59, 66, 67, 68, 69, 78, 84, 90, 93, 96, 102, 103, 106, 116, 119, 137, 146, 330, 420], "q = (0, 0, 1)": [-30, 27, 27, 46, 46, 59, 73, 73, 76, 76, 94, 94, 97, 97, 109, 121, 131, 131, 153, 355, 355], "q = (1/2, 1/2, 0)": [-14, 52, 57, 58, 62, 66, 69, 74, 75, 95, 96, 100, 101, 102, 105, 106, 120, 136, 201, 405, 406]}, "dispersion_cm-1": {"(ζ, 0, 0)": {"ζ = 0": [0, 0, 0, 27, 58, 58, 72, 72, 75, 79, 94, 94, 99, 99, 120, 122, 131, 131, 152, 353, 353], "ζ = 1/4*": [-31, 30, 40, 55, 64, 64, 75, 77, 77, 79, 92, 96, 100, 104, 118, 122, 123, 138, 145, 343, 388], "ζ = 1/2": [-50, 41, 61, 66, 66, 67, 68, 78, 86, 90, 93, 96, 102, 103, 105, 111, 123, 137, 146, 330, 420], "ζ = 7/12*": [-51, 45, 57, 64, 64, 65, 66, 81, 87, 90, 93, 95, 104, 105, 107, 109, 122, 136, 144, 332, 416], "ζ = 3/4*": [-46, 44, 48, 53, 54, 67, 70, 80, 80, 89, 93, 94, 99, 104, 108, 120, 122, 137, 142, 344, 389], "ζ = 1": [-30, 27, 27, 46, 46, 59, 73, 73, 76, 76, 94, 94, 97, 97, 109, 121, 131, 131, 153, 355, 355]}, "(ζ, ζ, 0)": {"ζ = 0": [0, 0, 0, 27, 58, 58, 72, 72, 75, 79, 94, 94, 99, 99, 120, 122, 131, 131, 152, 353, 353], "ζ = 1/8*": [-16, 23, 28, 46, 59, 67, 74, 74, 78, 79, 96, 96, 99, 100, 119, 121, 125, 138, 147, 358, 364], "ζ = 1/4": [-31, 43, 49, 58, 61, 71, 72, 74, 77, 88, 99, 100, 103, 104, 109, 114, 128, 136, 160, 374, 386], "ζ = 7/24*": [-31, 49, 54, 57, 60, 72, 72, 73, 75, 92, 99, 100, 104, 105, 105, 112, 130, 132, 170, 381, 392], "ζ = 3/8*": [-26, 55, 58, 58, 61, 66, 72, 72, 74, 98, 98, 99, 100, 104, 105, 108, 124, 134, 189, 396, 400], "ζ = 1/2": [-14, 52, 57, 58, 62, 66, 69, 74, 75, 95, 96, 100, 101, 102, 105, 106, 120, 136, 201, 405, 406]}, "(0, 0, ζ)": {"ζ = 0": [0, 0, 0, 27, 58, 58, 72, 72, 75, 79, 94, 94, 99, 99, 120, 122, 131, 131, 152, 353, 353], "ζ = 1/4*": [9, 9, 14, 23, 57, 57, 73, 73, 75, 81, 94, 94, 98, 98, 117, 122, 131, 131, 152, 354, 354], "ζ = 1/2": [-15, 17, 17, 36, 53, 53, 74, 75, 75, 82, 94, 94, 98, 98, 113, 122, 131, 131, 152, 354, 354], "ζ = 3/4*": [-27, 24, 24, 48, 48, 51, 73, 76, 76, 78, 94, 94, 97, 97, 110, 121, 131, 131, 153, 355, 355], "ζ = 1": [-30, 27, 27, 46, 46, 59, 73, 73, 76, 76, 94, 94, 97, 97, 109, 121, 131, 131, 153, 355, 355]}}, "density_of_states": {"bin_width_cm-1": 25, "percent_of_modes": [0, 6, 25, 23, 22, 8, 2, 1, 0, 0, 0, 0, 0, 2, 3, 2, 3], "percent_imaginary": 4.7}, "mean_frequency_cm-1": null, "zero_point_energy_meV_per_atom": null, "vibrational_entropy_J_per_K_mol_atoms": null, "isochoric_heat_capacity_J_per_K_mol_atoms": null}, "structure": {"cell": {"a": 4.851, "c": 17.877}, "sites": [["La", "4c", 0, 0.5, 0], ["La", "4e", 0, 0, 0.1767], ["Sn", "4e", 0, 0, 0.3624], ["O", "2a", 0, 0, 0]], "relaxed_in": "r²SCAN", "starting_structure": "a calculated one from the Alexandria database"}, "ground_state": {"method": "r²SCAN", "program": "our DFT code", "energy_above_hull_meV_per_atom": 34, "magnetic_order": "ferromagnetic"}, "notes_on_the_results": {"notes": ["Those differ slightly, which adds to the error of any difference between the runs, and can by itself fail a check.", "There are imaginary modes at 9 of the 10 wavevectors that were calculated. The lowest calculated mode is 49i cm⁻¹ at q = (1/2, 0, 0). It has 51% of its kinetic energy on O, 38% on La and 11% on Sn, and moves the atoms mostly along c. O moves furthest. So in r²SCAN the crystal would distort at 0 K, but that functional can invent such a mode in a magnetic metal. In our test it gave a stable ferromagnet (hcp Co) a mode of about 250i cm⁻¹ in two codes, where PBEsol has a real one at 266 cm⁻¹.", "The sums over the modes don't count as values, since they need every mode to be real. With every imaginary mode, which is 4.7% of all, taken as a real one of the same size, the sums over the zone give a mean frequency of 116 cm⁻¹, a zero-point energy of 21.5 meV per atom, and at 298 K an entropy of 45.1 and a heat capacity of 24.0 J/(K·mol of atoms). The lowest gap in the spectrum runs from 201 to 330 cm⁻¹.", "The forces are those of its calculated ferromagnetic order at 0 K."]}, "run_times": {"this_property": ["Our DFT code, r²SCAN single point (7 atoms, 512 k-points, spin-polarised): 1.7 min on 4 vCPUs (Intel Xeon).", "Our DFT code, r²SCAN single point, 44 runs (spin-polarised): from 38 s (7 atoms, 1,600 k-points) to 22 min (14 atoms, 800 k-points) on 16 vCPUs, summing to 5.1 h.", "Our DFT code, r²SCAN single point, 15 runs (28 atoms, 400 k-points, spin-polarised): 10 to 18 min each on 32 vCPUs, summing to 3.5 h.", "Our DFT code, r²SCAN single point, 17 runs (28 atoms, 128 k-points, spin-polarised): 9.1 to 30 min each on 16 vCPUs, summing to 5.6 h.", "phonopy, phonon spectrum and thermal properties from given force constants (7 atoms): 2 s on 4 vCPUs (AMD EPYC).", "phonopy, phonon density of states from given force constants (7 atoms): 2 s on 4 vCPUs (AMD EPYC).", "phonopy, phonon dispersion from given force constants (7 atoms): 2 s on 4 vCPUs (AMD EPYC).", "Together these used 282 vCPU-hours."]}}